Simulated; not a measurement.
{"formula": "AgAl3As2Se2", "space_group": "P-4m2", "property": "point defect", "of": {"defect": "As on Al's site", "site": ["Al", "1d", 0, 0, 0.5]}, "method": {"name": "r²SCAN supercell at one k-point, searched from several starting structures in PBEsol, corrected for its size, and set against HSE06's band edges", "program": "VASP 6.6.1, with our DFT code for the band edges and the permittivity, and pydefect 0.10.1 for the correction", "known_error": "This sort of defect wasn't checked systematically, but donors' levels deeper than 0.1 eV were 0.4 eV from measured ones on average, and anion vacancies' 0.6 eV; formation energies were 0.5 eV off for Schottky and Frenkel pairs, nearly all in halides, and a like calculation of neutral oxygen vacancies was 0.8 eV off."}, "notes": ["Only the nearest neighbours are listed, so longer bonds may be left out.", "The remaining notes are on the crystal's structure and ground state.", "r²SCAN puts Cu's and Ag's filled d levels too high, so such a compound's gap is typically 0.6 to 1.1 eV too narrow, and can close."], "caution": "Some of these results are doubtful; see the notes after them.", "values": {"host_band_gap_eV": 2.06, "stable_charges": [1, 0], "further_charges_may_be_stable": true, "transition_levels": [{"charges": "+1/0", "above_valence_band_eV": 0.9, "below_conduction_band_eV": 1.16}], "formation_energy_with_fermi_level_at_valence_band_top_eV": {"+1": 0.58, "0": 1.48}, "formation_energy_with_fermi_level_in_mid_gap_eV": 1.48, "growth_for_these_energies": {"favours_the_defect": "most", "chemical_potentials_from_elements_at_0_K_eV": {"As": 0.0, "Al": -1.25}, "in_equilibrium_with": ["the phases into which the crystal would decompose, in its place", "elemental As", "solid AlAs from the Materials Project"]}, "opposite_growth": {"chemical_potentials_from_elements_at_0_K_eV": {"As": -0.08, "Al": -1.17}, "in_equilibrium_with": ["the phases into which the crystal would decompose, in its place", "elemental Ag", "solid AlAs from the Materials Project", "solid AgAlSe₂ from the Materials Project", "solid Al₂Se₃ from the Materials Project"], "adds_to_formation_energy_eV": 0.16}, "unpaired_electrons": {"+1": 1, "0": 0}, "capture_of_a_carrier": {"charge_before": 1, "captures": "electron", "zero_phonon_line_eV": 1.16, "relaxation_energy_eV": 0.19, "mean_phonon_energy_meV": 34, "huang_rhys_factor": 5.8, "classical_barrier_to_nonradiative_capture_eV": 1.21, "emission_peak_if_radiative_eV": 0.97, "emission_width_at_300_K_eV": 0.25}}, "structure": {"cell": {"a": 3.989, "c": 11.963}, "sites": [["Ag", "1a", 0, 0, 0], ["Al", "1d", 0, 0, 0.5], ["Al", "2f", 0.5, 0.5, 0.2622], ["As", "2g", 0, 0.5, 0.3806], ["Se", "2g", 0, 0.5, 0.8536]], "relaxed_in": "r²SCAN", "starting_structure": "a calculated one, made by putting other elements into a structure from the Materials Project or the Crystallography Open Database and relaxing it with the learned potential PET-OMat"}, "ground_state": {"method": "r²SCAN", "program": "our DFT code", "energy_above_hull_meV_per_atom": 18, "magnetic_order": "none"}, "notes_on_the_results": {"notes": ["Charges from +2 to 0 were calculated, in a supercell of 64 atoms whose images lie 11.3 Å apart. There, at one mean-value k-point, away from Γ, VASP relaxed ten defect structures with PBEsol, and then, with r²SCAN, the best at each charge that the defect held. A relaxation stops, often at its first step in the second functional, once it is predicted to gain under 4 meV more in the first or 8 meV in the second, and that gain is counted. One that runs out of steps may have up to 50 meV left. The size correction (after Kumagai and Oba) uses a static permittivity of 8.9 to 9.4 by axis. Of two sites it is on the one that is lowest at a charge of +2, by 0.83 eV in PBEsol. Its other charges were started only there, and on another site its levels may differ.", "Aligned by the mean electrostatic potential, HSE06's valence-band top lies 0.34 eV below r²SCAN's, and its conduction-band bottom 0.08 eV above r²SCAN's, whose gap is 1.64 eV with the supercell's settings. Unless it is said below, a deep level stays put while those edges move, so its depth changes by that edge's shift.", "At a charge of +1, with one unpaired electron and 77% of the atoms' spin on five As, it has 4 As at 2.54 Å, where Al had 4 As at 2.45 Å. At a charge of 0, it has 4 As at 2.54 to 2.60 Å, where Al had 4 As at 2.45 Å.", "These energies put the crystal 18 meV per atom above its competing phases of other formulas, which is within the functional's error, so it is taken as level with them, which narrows the chemical potentials' range or fixes them.", "At a charge of +1 the defect can capture an electron from the conduction-band bottom, which frees 1.16 eV. The atoms then move, by 2.5 amu^½ Å in mass-weighted distance, and give 0.19 eV to phonons, so the emission peaks at 0.97 eV. Of that relaxation, 0.05 eV is the correction for the cell's size, mostly for the ions' polarisation beyond it. The motion and its forces are only those within the cell. By the forces that set off that motion, the phonons' mean energy is 34 meV, and so the Huang–Rhys factor is 5.8. That makes the band 0.19 eV wide at half its height in the cold, and 0.25 eV at 300 K. The two states' parabolas cross 1.2 eV up, which is the classical barrier to capture without light. Any error in HSE06's gap passes into these energies. Stiff modes rule the phonons' mean energy, so the Huang–Rhys factor is a lower bound. In our tests in GaN, this method's emission peaks were 0.15 to 0.9 eV too low.", "No run was made at a negative charge, since the search stops where PBEsol shows no level of the defect's own for more electrons, so such a state isn't ruled out.", "These further numbers aren't settled. At a charge of +1 the search for a trapped electron found one that is bound by 1.75 eV, but only 18% of it lies on its leading atom. The distortion that traps the electron costs 0.21 eV, so that its light would peak at 0.10 eV.", "These numbers aren't settled, and are only for information. With the Fermi level at the valence-band top, the formation energy came out at 0.84 eV at a charge of +2."]}, "run_times": {"this_property": ["Our DFT code, r²SCAN single point (8 atoms, 50 k-points): 8 s on 4 vCPUs (AMD EPYC).", "Our DFT code, HSE06 single point with band energies (8 atoms, 50 k-points, bands at 2 k-points): 29 s on 16 vCPUs (AMD EPYC).", "Our DFT code, r²SCAN single point with band energies (8 atoms, 150 k-points, bands at 4 k-points): 11 s on 4 vCPUs (AMD EPYC).", "Our DFT code, r²SCAN DFPT Γ-point phonons, permittivity and Born charges with their ground state (8 atoms, 100 k-points, further k-points of its own for the field's response): 30 s on 16 vCPUs (AMD EPYC).", "pydefect, finite-size charge corrections, 15 runs: 2 to 3 s each on 4 vCPUs (AMD EPYC), summing to 41 s.", "Its runs, timed or not, include those on the perfect crystal, and any on an element, but not those behind its hull of competing phases."]}}